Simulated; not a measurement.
{"formula": "Cs6Po2O", "space_group": "P-3m1", "property": "Bader charges", "method": {"name": "r²SCAN+rVV10, with Bader's analysis of the density", "program": "our DFT code", "known_error": "In our tests on over 100 crystals, our DFT code's and VASP's mean charges of an element differed by 0.01 e in the median, and by about 0.3 e at most, in perchlorates, where our DFT code's match a calculation with all the electrons."}, "notes": ["A Bader charge is not an oxidation state: in a salt it's usually smaller, and in an alloy it also counts how the atoms share the space.", "Our own script averages the atoms' charges, and gives any maximum of the density on a bond between two like atoms of a non-metal or metalloid to those atoms.", "The values leave out spin–orbit coupling.", "The remaining notes are on the crystal's structure and ground state.", "Nearly all the compounds of Po from which the hull is built are copies of like elements' compounds, so a missing competing phase is likelier than usual.", "Without spin–orbit coupling, the gap in r²SCAN+rVV10 of a compound of Pb, Bi or Po can be far wider than the real one, as it is in PbTe and Bi₂Te₃.", "With spin–orbit coupling a gap in r²SCAN+rVV10 is usually too narrow, so it needn't be nearer the real one than the gap without."], "structure": {"cell": {"a": 8.211, "c": 6.621}, "sites": [["Cs", "6i", 0.1696, 0.8304, 0.2301], ["Po", "2d", "1/3", "2/3", 0.7479], ["O", "1a", 0, 0, 0]], "relaxed_in": "r²SCAN+rVV10", "starting_structure": "a guess, made by putting other elements into another crystal's structure, with its cell estimated from like compounds, by learned potentials and a fit to DFT's volumes"}, "values": {"mean_charges_e": {"Cs": 0.71, "Po": -1.41, "O": -1.46}, "mean_basin_volumes_Å3": {"Cs": 39.3, "Po": 65.1, "O": 19.0}}, "ground_state": {"method": "r²SCAN+rVV10", "program": "our DFT code", "energy_above_hull_meV_per_atom": 0, "magnetic_order": "none"}, "run_times": {"this_property": ["Our DFT code, r²SCAN+rVV10 single point with Bader charges (9 atoms, 150 k-points): 57 s on 4 vCPUs (Intel Xeon)."]}}